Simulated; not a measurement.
{"formula": "InVSe2", "space_group": "P-6m2", "property": "phonon-limited electrical resistivity", "method": {"name": "An attempt at harmonic phonons and their coupling to the electrons by linear response in r²SCAN, without spin–orbit coupling, and then at the Boltzmann equation, whose result our own script scales to the converged plasma energy", "program": "dft", "known_error": "In our tests it gave 0.35 to 1.6 times the measured resistivities of 37 compounds, and typically 0.85 times."}, "notes": ["Spin fluctuations are left out, and if they are strong here they would add to the resistivity.", "The remaining notes are on the crystal's structure and ground state.", "Without a U, r²SCAN can turn an insulating sulfide or selenide with moments into a metal, as r²SCAN did GaV₄S₈ in our tests, though most such metals had no gap in HSE06 either.", "r²SCAN can give a metal moments that are too large, or that the real one lacks, and can choose the wrong order."], "caution": "Some of these results are doubtful; see the notes after them.", "structure": {"cell": {"a": 3.375, "c": 9.164}, "sites": [["In", "1a", 0, 0, 0], ["V", "1d", "1/3", "2/3", 0.5], ["Se", "2g", 0, 0, 0.3305]], "relaxed_in": "r²SCAN", "starting_structure": "a calculated one, made by putting other elements into a structure from the Materials Project or the Crystallography Open Database and relaxing it with the learned potential PET-OMat"}, "values": {"resistivity_300K_microohm_cm": null}, "ground_state": {"method": "r²SCAN", "program": "dft", "energy_above_hull_meV_per_atom": 180, "magnetic_order": "antiferromagnetic"}, "notes_on_the_results": {"notes": ["No value is given. The ground state has moments, which a run in PBEsol didn't keep, and this calculation is of the crystal without them.", "The run for the linear response has 2.9 times as many states at the Fermi level as the ground state's, so its coupling could be that of another state. Relaxed again, its volume is 3.7% smaller. The run's numbers follow all the same. They may be far off.", "The DFT code relaxed the crystal again in r²SCAN, where its volume is 3.7% smaller. Linear response gave its harmonic phonons and their coupling to the electrons, on a mesh that stands for a supercell 17 Å wide. The electrons' smearing of 0.4 eV, with which the phonons were calculated, can hide a weak charge-density wave. For the sums over the Fermi surface, the phonons and their coupling were interpolated onto a much denser mesh.", "By the Boltzmann equation, phonons give a perfect crystal 60.6 μΩ cm at 300 K, as the inverse of its mean conductivity. It is 56.2 in the plane of a and b, and 71.6 along c.", "Carriers, in r²SCAN: a plasma energy of 3.23 eV, 0.53 states per eV per atom at the Fermi level, and a root mean square speed of 0.41 × 10⁶ m/s. The plasma energy is a root mean square over directions. It is 3.58 in the plane of a and b, and 2.39 along c.", "Scattering: λ = 0.60, and λ_tr = 0.62 with each collision counted by how much it turns the current. Half of λ_tr comes from phonons under 9.4 meV. The lifetime, by Drude's formula, is 7.73 fs.", "In μΩ cm, the resistivity is 1207 λ_tr over the square of the plasma energy in eV, times 0.96 for how fully 300 K excites the phonons, and times 0.88 for the rest: the current favours the states that scatter least, and the bands change within kT of the Fermi level. With only the temperature and the phonons' excitation changed, as in Ziman's formula, it rises by 0.357% per K at 300 K, and falls to 11.6 μΩ cm at 77 K, where that formula errs high. Half of the resistivity at 77 K comes from phonons under 6.3 meV.", "The mean free path, weighted by the current, is 4.76 nm. A square wire 8 nm wide along the best of three directions at right angles would have 72.1 μΩ cm, if its walls scatter every electron diffusely. Wires in other directions may differ: in our two tests on cubic metals, they gave up to 7% more in NiAl, and about twice as much in ReO₃.", "By Drude's formula, the resistivity is scaled from the plasma energy on the Fermi surface's mesh to the converged one. The mean free path isn't scaled, and its change with the mesh isn't given. With an eighth of the points on the mesh for the Fermi surface, the resistivity comes out within 1%, and the wire's differs by under 1%. The full mesh's density of states is within 3% of the converged one. There were 3 runs, in which the phonons' mesh, the k-points and the Fermi surface's mesh stood for supercells of the following widths. At 13, 27 and 80 Å, a calculated phonon was imaginary, at 2.0i meV, and λ was 0.65. At 13, 40 and 80 Å, λ was 0.60. The run at 17, 50 and 100 Å gave this result. Since another run had very soft or imaginary phonons, the crystal may be nearly unstable, and the result is rougher than usual.", "The remaining notes are on the crystal's structure and ground state.", "In its magnetic order, a distortion strains the crystal by up to 0.4% and shifts atoms by up to 0.03 Å, which is averaged out in the structure that is given."]}, "run_times": {"this_property": ["r²SCAN single point (4 atoms, 147 k-points): 4 s on 4 vCPUs (AMD EPYC).", "r²SCAN relaxation (4 atoms, 484 k-points, 5 steps): 7 s on 4 vCPUs (AMD EPYC).", "r²SCAN relaxation (4 atoms, 3,200 k-points, 5 steps): 10 s on 16 vCPUs (Intel Xeon).", "r²SCAN DFPT electron–phonon coupling with its ground state, Boltzmann resistivity and Eliashberg equations (4 atoms, 256 k-points, 32-point q-mesh, 6,912-point fine k- and q-mesh): 3.5 min on 16 vCPUs (AMD EPYC).", "r²SCAN DFPT electron–phonon coupling with its ground state, Boltzmann resistivity and Eliashberg equations, 2 runs (4 atoms): 4.7 min (864 k-points, 32-point q-mesh, 6,912-point fine k- and q-mesh) and 5.3 min (1,350 k-points, 50-point q-mesh, 10,800-point fine k- and q-mesh) on 60 vCPUs (Intel Xeon).", "Together these used 11 vCPU-hours."]}}